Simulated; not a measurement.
{"formula": "Zn12Sn", "space_group": "I4/mmm", "property": "optical response and colour of a metal", "method": {"name": "r²SCAN", "program": "dft", "known_error": "In our tests on 21 metals, its reflectance near 633 nm missed the measured one by 4 percentage points in the median, but by 19 to 28 in copper, TiN and AuAl₂, and in an earlier test by 38 in VN."}, "notes": ["The spectrum is that of independent particles, without local fields or spin–orbit coupling. The free electrons' damping isn't calculated, but taken as 0.1 eV. The transitions between bands are smeared by 0.1 eV, and their lifetimes, which would smooth peaks and dips, are left out.", "A reflectance is a flat surface's at normal incidence, and the colour is that of its mirror reflection in daylight. They and ε are means over polarisations. The film is free-standing and has that mean ε, and the sunlight is AM1.5G. The sphere is far smaller than the wavelength, and a value for a range is a mean over photon energy.", "The lowest plasmon is taken as the first energy at which ε₁ rises through zero with an ε₂ under 2, or under 5 if that zero is sharp. The strongest peak of energy loss can lie far higher. Over 8 eV ε₁ often grazes zero, so the plasmon can be many eV wide, and another zero could have counted. Its energy hasn't been tested against measurement.", "The remaining notes are on the crystal's structure and ground state.", "r²SCAN puts grey tin, the reference for Sn, about 0.1 eV per atom too far below white tin, the metal (against the real difference in Mehl et al., arXiv:2010.07168). So a metal's formation energy can be about 0.1 eV too high for each Sn atom, as our fit to measured intermetallics also finds, with a wide scatter. That changes its energy above the hull only where elemental Sn is a competing phase."], "values": {"unscreened_plasma_energy_of_free_electrons_eV": 7.02, "least_unscreened_plasma_energy_over_polarisations_eV": 6.8, "polarisation_of_plasmon_and_onset": "none, as they are those of the mean ε", "lowest_plasmon_eV": 12.43, "interband_onset_eV": null, "reflectance_percent": {"450 nm": 87, "550 nm": 86, "633 nm": 86, "650 nm": 86}, "permittivity_at_633_nm": {"ε1": -43, "ε2": 27}, "interband_ε2": {"0.5 eV": 238, "0.75 eV": 164, "1 eV": 102, "1.25 eV": 74, "1.5 eV": 50, "2 eV": 25, "3 eV": 7.5, "5 eV": 1.6}, "plasmonic_quality_−ε1/ε2_at_633_nm": 1.6, "colour_CIELAB": {"L*": 94, "a*": 0, "b*": 0, "C*": 0}, "sunlight_absorbed_by_an_opaque_piece_percent": 13, "daylight_through_a_10_nm_film_percent": 10, "width_of_hyperbolic_range_eV": 0.0, "absorption_of_a_small_sphere_in_water_um2_per_um3": {"400 to 700 nm": 4.2, "700 to 1350 nm": 1.1}, "mean_interband_ε2_from_800_to_2500_nm": 118}, "structure": {"cell": {"a": 8.889, "c": 5.141}, "sites": [["Zn", "8f", 0.25, 0.25, 0.25], ["Zn", "8i", 0.3542, 0, 0], ["Zn", "8j", 0.2751, 0.5, 0], ["Sn", "2a", 0, 0, 0]], "relaxed_in": "r²SCAN", "starting_structure": "a calculated one from the Alexandria database"}, "ground_state": {"method": "r²SCAN", "program": "dft", "energy_above_hull_meV_per_atom": 79, "magnetic_order": "none"}, "notes_on_the_results": {"notes": ["The free electrons' plasma energy is 7.02 eV (6.8 across c and 7.4 along c). With the transitions between bands, the lowest plasmon lies at 12.43 eV, where the mean ε₁ rises through zero and ε₂, with the free electrons' part, is 0.69.", "The mean ε₂ of the transitions between bands is already over 1 at 0.3 eV, the lowest energy that is looked at, so no onset is given. A clear window, in which it stays under 1 just above the plasmon, is looked for only where the plasmon lies under 5 eV.", "The absorption of a small sphere of it in water has no strong, clear peak between 0.5 and 5 eV, but rises to 57 μm² per μm³ by 5 eV. The sphere's plasmon needs ε₁ near −3.5 and a small ε₂."]}, "run_times": {"this_property": ["r²SCAN single point with independent-particle optics (13 atoms, 320 k-points, 80-point k-mesh for the optics, 144 bands, k·p interpolation between the k-points): 72 s on 4 vCPUs (AMD EPYC)."]}}